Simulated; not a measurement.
{"formula": "K2SrCu2Cl6", "space_group": "C2/m", "property": "orbital make-up of the electronic states", "method": {"name": "r²SCAN+rVV10, with Löwdin's projections of the states", "program": "our DFT code", "known_error": "In our tests on 61 crystals, our DFT code and VASP agreed within 0.05 eV on a centre and 1 point on a share nine times in ten, but another choice of orbitals often changes a share by 10 to 60% of itself, and typically moves a centre by 0.1 eV, or by 0.3 for an early metal's d and 0.7 for a metal's p."}, "notes": ["Our DFT code projects the states on free atoms' orbitals, made orthogonal by Löwdin's method, and our own script averages over energy, so counts and shares are approximate.", "A shell's centre is the mean energy of the middle 80% of its filled states, over all its element's atoms, and its marks are the means around their 10% and 90% points. Its count includes its share of the bonds, so a formally empty shell has one too.", "Energies are from the valence-band top, and states are counted down to −12 eV, or −17 for K 3p and Cl 3p. A shell may have gaps between its marks, so its centre is a mean and needn't be a level. Weight in a distant band can pull a mark far out, and the centre too.", "The shares of the highest filled and the lowest empty state are means over any states that are degenerate with them. Those within 0.3 eV can differ, since a flatter band nearby can outweigh that state.", "The empty d shell of Sr is projected on for the shares, and not for the counts.", "The d shell of Sr is wide enough to take in part of the neighbours' states, so its weight in the filled states can be too high.", "The remaining notes are on the crystal's structure and ground state.", "r²SCAN binds monovalent Cu in halides too weakly against divalent Cu and the metal, by 0.3 to 0.5 eV for each Cu atom in our tests against measurement. So it makes the real CuCl, CuBr and CuI unstable, and halides with less Cu too stable.", "r²SCAN+rVV10 puts Cu's and Ag's filled d levels too high, so such a compound's gap is typically 1 to 2 eV too narrow, and can close."], "caution": "Some of these results are doubtful; see the notes after them.", "values": {"filled_shells": {"K 3p": {"electrons_per_atom": 6.0, "centre_eV": -13.62, "lower_mark_eV": -13.7, "upper_mark_eV": -13.6}, "Cu 3d": {"electrons_per_atom": 9.8, "centre_eV": -0.81, "lower_mark_eV": -3.1, "upper_mark_eV": -0.2}, "Cl 3p": {"electrons_per_atom": 5.7, "centre_eV": -3.71, "lower_mark_eV": -4.8, "upper_mark_eV": -2.2}}, "shares_within_0.3_eV_of_the_valence_band_top_percent": {"Cu 3d": 78, "Cl 3p": 18, "Sr 4d": 1, "the rest": 2}, "shares_within_0.3_eV_of_the_conduction_band_bottom_percent": {"Cl 3p": 8, "Cu 3d": 5, "the rest": 87}, "shares_of_the_highest_filled_state_percent": {"Cu 3d": 73, "Cl 3p": 24, "the rest": 2}, "shares_of_the_lowest_empty_state_percent": {"Cu 3d": 5, "Cl 3p": 5, "the rest": 90}}, "structure": {"cell": {"a": 12.623, "b": 7.366, "c": 7.482, "beta": 119.84}, "sites": [["K", "4i", 0.2323, 0, 0.6958], ["Sr", "2a", 0, 0, 0], ["Cu", "4i", 0.4553, 0, 0.2998], ["Cl", "4i", 0.2533, 0, 0.1264], ["Cl", "8j", 0.0669, 0.2535, 0.3277]], "relaxed_in": "r²SCAN+rVV10", "starting_structure": "a calculated one from the Alexandria database"}, "ground_state": {"method": "r²SCAN+rVV10", "program": "our DFT code", "energy_above_hull_meV_per_atom": 74, "magnetic_order": "none"}, "notes_on_the_results": {"notes": ["The highest energy at which K 3p holds most of the states is −13.54 eV, and the next band begins 7.90 eV above that.", "The rest of the states lies in shells that aren't named, such as most elements' outer s, or in no orbital, as between the atoms. At the conduction-band bottom it is so large that the named shells are a poor description. Most metals' empty p shells aren't projected on, so their neighbours' counts and shares take in part of that weight."]}, "run_times": {"this_property": ["Our DFT code, r²SCAN+rVV10 single point with density of states, 2 runs (11 atoms, 4×4×4 k-mesh, 9×9×9 k-mesh for the density of states): 36 s each on 16 vCPUs (Intel Xeon).", "Of these, the runs added for the analysis of the shells (methods run: r²SCAN+rVV10) used 9.6 vCPU-minutes.", "Of these, the runs added for the analysis of the band edges (methods run: r²SCAN+rVV10) used 9.6 vCPU-minutes.", "A calculation may also rest on runs that weren't added for it."]}}